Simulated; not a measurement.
{"formula": "Na2AgPSe4", "space_group": "I-4", "property": "spin–orbit splittings at the band edges", "method": {"name": "r²SCAN with spin–orbit coupling", "program": "dft", "known_error": "In our tests on 11 semiconductors with no atom heavier than tellurium, r²SCAN's split-off energies were typically 5% under the measured ones (in Carrier and Wei, arXiv:cond-mat/0403409), while its gaps are usually too narrow, and its spin splittings have had only one test against measurement (Sakano et al., arXiv:1205.3005)."}, "notes": ["The bands, and so the gap, were made self-consistent with spin–orbit coupling, with no atom moved.", "Coordinates of k are in the reciprocal axes of the conventional cell.", "The remaining notes are on the crystal's structure and ground state.", "r²SCAN+rVV10 puts Cu's and Ag's filled d levels too high, so such a compound's gap is typically 0.6 to 1.1 eV too narrow, and can close."], "structure": {"cell": {"a": 7.344, "c": 7.401}, "sites": [["Na", "2a", 0, 0, 0], ["Na", "2c", 0, 0.5, 0.25], ["Ag", "2b", 0, 0, 0.5], ["P", "2d", 0, 0.5, 0.75], ["Se", "8g", 0.1652, 0.3117, 0.5822]], "relaxed_in": "r²SCAN+rVV10", "starting_structure": "a calculated one from the Alexandria database"}, "values": {"r²SCAN_gap_without_the_coupling_eV": 1.29, "r²SCAN_gap_with_the_coupling_eV": 1.28, "valence_top_at": "near k = (0.98, 0, 0.01)", "conduction_bottom_at": "near k = (0.98, 0, 0.01)", "valence_spin_splitting_meV": 9, "valence_spin_splitting_coefficient_α_eV_Å": 0.25, "conduction_spin_splitting_meV": 3, "conduction_spin_splitting_coefficient_α_eV_Å": 0.08}, "ground_state": {"method": "r²SCAN+rVV10", "program": "dft", "energy_above_hull_meV_per_atom": 35, "magnetic_order": "none"}, "notes_on_the_results": {"notes": ["Without the coupling, neither edge is a threefold level that lies clear of the other bands, so no split-off energy is given.", "Spins at the valence edge: the band's two branches lie 8.9 meV apart. The edge lies 0.019 Å⁻¹ from the zone-boundary point k = (0, 0, 1), where time reversal makes them meet, and 3.0 meV higher than the band there. Near that point they part by 2αk, with a linear coefficient α of 0.25 eV Å across [0 0 1] and next to nothing along it. The spins turn the opposite way to k as k goes round the point, in Dresselhaus's pattern. Their component along any one axis makes up at most 50% of their squared length, with each direction of k weighted by its splitting squared. Rashba's pattern makes up 0% of the spins' squared length, with the same weights.", "Spins at the conduction edge: the band's two branches lie 3.0 meV apart. The edge lies 0.019 Å⁻¹ from the zone-boundary point k = (0, 0, 1), where time reversal makes them meet, and under 1 meV lower than the band there. Near that point they part by 2αk, with a linear coefficient α of 0.08 eV Å across [0 0 1] and next to nothing along it. The spins turn the opposite way to k as k goes round the point, in Dresselhaus's pattern. Their component along any one axis makes up at most 50% of their squared length, with each direction of k weighted by its splitting squared. Rashba's pattern makes up 0% of the spins' squared length, with the same weights."]}, "run_times": {"this_property": ["r²SCAN single point, 2 runs (8 atoms): 4 s (45 k-points) and 17 s (192 k-points) on 4 vCPUs.", "r²SCAN single point with band energies, 2 runs (8 atoms, 45 k-points): 4 s (bands at 3 k-points) and 8 s (bands at 42 k-points) on 4 vCPUs (AMD EPYC).", "r²SCAN+SOC single point with band energies (8 atoms, 45 k-points, with a search for the band edges over many further k-points): 14 s on 16 vCPUs (AMD EPYC).", "Together these used 5.9 vCPU-minutes."]}}